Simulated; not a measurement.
{"formula": "Y2Zn3Ga4Al", "space_group": "P-4m2", "property": "relaxed structure and formation energy", "method": {"name": "r²SCAN", "program": "dft", "known_error": "On alloys and other crystals with few anions or none in our tests, it missed measured formation enthalpies by 0.05 eV per atom and volumes by 1.5% on average. Its competing phases and elements may have used any of our builds. Put on one zero, their energies agreed within 0.13 meV per atom in nine of ten, but about one magnetic run in fifty ended in another state."}, "notes": ["A learned potential took the relaxation's first steps, and DFT finished it. No distortion of lower symmetry was looked for, except any that an order of spins or orbitals brings, so the crystal may be unstable against one.", "The hull is built from a list of measured and predicted phases of these elements, in the same method. Most of those were relaxed by a learned potential and then loosely by DFT, which in a few left the potential's cell as it was.", "In our tests the cohesive energies of 22 transition metals missed by 0.4 eV per atom on average, and a compound carries its elements' errors in proportion.", "The states at the Fermi level are averaged over about 0.1 eV.", "A label such as Zn1 counts that element's sites, in the structure's order.", "Our list of phases has no other structure of this formula, so none was compared."], "structure": {"cell": {"a": 4.104, "c": 10.75}, "sites": [["Y", "2g", 0, 0.5, 0.2538], ["Zn", "1a", 0, 0, 0], ["Zn", "2g", 0, 0.5, 0.6364], ["Ga", "1c", 0.5, 0.5, 0.5], ["Ga", "1d", 0, 0, 0.5], ["Ga", "2g", 0, 0.5, 0.8574], ["Al", "1b", 0.5, 0.5, 0]], "relaxed_in": "r²SCAN", "before_relaxation": {"source": "a calculated one from the Alexandria database", "space_group": "P-4m2", "cell": {"a": 4.128, "c": 10.929}, "sites": [["Y", "2g", 0, 0.5, 0.2527], ["Zn", "1a", 0, 0, 0], ["Zn", "2g", 0, 0.5, 0.6376], ["Ga", "1c", 0.5, 0.5, 0.5], ["Ga", "1d", 0, 0, 0.5], ["Ga", "2g", 0, 0.5, 0.8572], ["Al", "1b", 0.5, 0.5, 0]]}}, "values": {"formation_energy_eV_per_atom": -0.495, "energy_above_hull_meV_per_atom": 14, "cohesive_energy_eV_per_atom": 3.26, "band_gap_eV": 0.0, "states_at_fermi_level_per_eV_per_atom": 0.26, "unenhanced_sommerfeld_coefficient_mJ_per_K2_per_mol_of_atoms": 0.61, "density_g_per_cm3": 6.23, "volume_Å3_per_atom": 18.11, "magnetic_order": "none", "dimensions_of_bonding": 3, "is_polar": false, "nearest_neighbours_Å": {"Zn–Ga": 2.38, "Ga–Al": 2.56, "Y–Zn": 3.13}, "neighbours": {"Y": "6 Zn (4 at 3.13 and 2 at 3.41 Å), 8 Ga (4 at 3.14 and 4 at 3.35 Å) and 2 Al at 3.41 Å", "Zn1": "4 Ga at 2.56 Å, 4 Al at 2.90 Å and 4 Y at 3.41 Å [distorted cuboctahedron]", "Zn2": "5 Ga (1 at 2.38 and 4 at 2.52 Å) and 4 Y at 3.13 Å", "Ga1 and Ga2": "4 Zn at 2.52 Å, 4 Ga at 2.90 Å and 4 Y at 3.35 Å [distorted cuboctahedron]", "Ga3": "3 Zn (1 at 2.38 and 2 at 2.56 Å), 2 Al at 2.56 Å and 4 Y at 3.14 Å", "Al": "4 Ga at 2.56 Å, 4 Zn at 2.90 Å and 4 Y at 3.41 Å [distorted cuboctahedron]"}, "lowest_mixture_of_other_formulas": [{"formula": "YZn2Ga2", "space_group": "I4/mmm", "share_of_atoms": 0.75, "formation_energy_eV_per_atom": -0.524, "structure_is_by_analogy": true}, {"formula": "YGa2", "space_group": "P6/mmm", "share_of_atoms": 0.15, "formation_energy_eV_per_atom": -0.773, "structure_is_from": "the Materials Project"}, {"formula": "Al", "share_of_atoms": 0.1}], "energy_above_that_mixture_meV_per_atom": 14}, "notes_on_the_results": {"notes": ["The formation energy is relative to hcp Y (ferromagnetic in r²SCAN, unlike the real metal; the moments lower that metal by about 40 meV per Y atom), hcp Zn, α-Ga and fcc Al.", "No lower state came from starting with parallel spins."]}, "run_times": {"relaxation_and_ground_state": ["The learned potential PET-MAD, first guess at the structure, which DFT may not use (10 atoms): 10 s on 4 vCPUs (AMD EPYC).", "r²SCAN single point, 5 runs (10 atoms): from 10 s (196 k-points, light settings) to 24 s (486 k-points) on 4 vCPUs (AMD EPYC), summing to 85 s.", "r²SCAN relaxation (10 atoms, 200 k-points, 5 steps): 25 s on 4 vCPUs (AMD EPYC).", "r²SCAN single point with band energies (10 atoms, 256 k-points, bands at 126 k-points): 12 s on 16 vCPUs (AMD EPYC).", "Together these used 11 vCPU-minutes."]}}